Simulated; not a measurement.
{"formula": "C10H18OS4", "space_group": "P2_1", "property": "Bader charges", "method": {"name": "r²SCAN+rVV10, with Bader's analysis of the density", "program": "our DFT code", "known_error": "In our tests on over 100 crystals, our DFT code's and VASP's mean charges of an element differed by 0.01 e in the median, and by about 0.3 e at most, in perchlorates, where our DFT code's match a calculation with all the electrons."}, "notes": ["Sites are numbered by element in the order of the structure's list, and are given only where an element's atoms differ by 0.05 e or more.", "A Bader charge is not an oxidation state: in a salt it's usually smaller, and in an alloy it also counts how the atoms share the space.", "Our own script averages the atoms' charges, and gives any maximum of the density on a bond between two like atoms of a non-metal or metalloid to those atoms.", "The remaining notes are on the crystal's structure and ground state.", "In a crystal of molecules, the gap in r²SCAN+rVV10 was typically 35 to 45% narrower than by G₀W₀ in our tests."], "structure": {"cell": {"a": 4.779, "b": 14.931, "c": 9.213, "beta": 99.87}, "sites": [["C", "2a", 0.0094, 0, 0.0288], ["C", "2a", 0.0563, 0.6675, 0.2101], ["C", "2a", 0.1363, 0.6779, 0.058], ["C", "2a", 0.2118, 0.6113, 0.5498], ["C", "2a", 0.2194, 0.7342, 0.3175], ["C", "2a", 0.2964, 0.4754, 0.967], ["C", "2a", 0.3041, 0.3471, 0.1894], ["C", "2a", 0.3653, 0.4088, 0.4485], ["C", "2a", 0.477, 0.4069, 0.3044], ["C", "2a", 0.4887, 0.083, 0.4619], ["H", "2a", 0.0678, 0.9886, 0.9208], ["H", "2a", 0.0536, 0.5692, 0.4823], ["H", "2a", 0.0983, 0.5989, 0.2498], ["H", "2a", 0.0775, 0.3553, 0.1931], ["H", "2a", 0.1528, 0.9598, 0.1078], ["H", "2a", 0.1087, 0.7475, 0.0221], ["H", "2a", 0.1718, 0.179, 0.7972], ["H", "2a", 0.1766, 0.6058, 0.6637], ["H", "2a", 0.1476, 0.4349, 0.4289], ["H", "2a", 0.1611, 0.8026, 0.2815], ["H", "2a", 0.3585, 0.6605, 0.0577], ["H", "2a", 0.3577, 0.2778, 0.2231], ["H", "2a", 0.344, 0.4855, 0.8562], ["H", "2a", 0.3449, 0.3396, 0.4848], ["H", "2a", 0.3343, 0.1232, 0.3886], ["H", "2a", 0.449, 0.7277, 0.3223], ["H", "2a", 0.4449, 0.5158, 0.0431], ["H", "2a", 0.4429, 0.0903, 0.5734], ["O", "2a", 0.3176, 0.9492, 0.7172], ["S", "2a", 0.0895, 0.1153, 0.0847], ["S", "2a", 0.139, 0.7281, 0.5032], ["S", "2a", 0.3774, 0.358, 0.0047], ["S", "2a", 0.415, 0.9677, 0.4042]], "relaxed_in": "r²SCAN+rVV10", "starting_structure": "a measured one from the Crystallography Open Database"}, "values": {"mean_charges_e": {"C": 0.02, "H": 0.06, "O": -1.21, "S": -0.03}, "charges_of_unlike_sites_e": {"C1": -0.09, "C2": 0.05, "C3": -0.1, "C4": -0.09, "C5": -0.1, "C6": -0.09, "C7": -0.16, "C8": -0.17, "C9": 1.06, "C10": -0.08, "H1": 0.06, "H2": 0.05, "H3": 0.0, "H4": 0.09, "H5": 0.06, "H6": 0.07, "H7": 0.02, "H8": 0.08, "H9": 0.11, "H10": 0.06, "H11": 0.04, "H12": 0.09, "H13": 0.07, "H14": 0.1, "H15": 0.07, "H16": 0.03, "H17": 0.05, "H18": 0.05, "S1": -0.06, "S2": -0.05, "S3": 0.01, "S4": 0.0}, "mean_basin_volumes_Å3": {"C": 8.5, "H": 6.1, "O": 17.4, "S": 26.7}}, "ground_state": {"method": "r²SCAN+rVV10", "program": "our DFT code", "energy_above_hull_meV_per_atom": 105, "magnetic_order": "none"}, "run_times": {"this_property": ["Our DFT code, r²SCAN+rVV10 single point with Bader charges (66 atoms, 64 k-points): 25 s on 16 vCPUs (AMD EPYC)."]}}